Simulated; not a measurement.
{"formula": "ZnSnSb2", "space_group": "I-42d", "property": "refractive index and optical absorption", "method": {"name": "r²SCAN with spin–orbit coupling, by independent particles, with the shift that would give HSE06's gap without the coupling, and without excitons, local fields or phonons", "program": "dft"}, "notes": ["Optical spectrum by independent particles, in the DFT code with r²SCAN and spin–orbit coupling, on the structure that r²SCAN+rVV10 relaxed, without excitons, local fields or phonons. Each transition is smeared by 0.1 eV, which limits how well an onset is placed.", "The remaining notes are on the crystal's structure and ground state.", "With spin–orbit coupling a gap in r²SCAN+rVV10 is usually too narrow, so it needn't be nearer the real one than the gap without."], "caution": "Some of these results are doubtful; see the notes after them.", "values": {"refractive_index_at_589_nm": null, "onset_of_direct_absorption_at_1_per_μm_eV": null}, "structure": {"cell": {"a": 6.28, "c": 12.601}, "sites": [["Zn", "4a", 0, 0, 0], ["Sn", "4b", 0, 0, 0.5], ["Sb", "8d", 0.2233, 0.25, 0.125]], "relaxed_in": "r²SCAN+rVV10", "starting_structure": "a calculated one from the Materials Project"}, "ground_state": {"method": "r²SCAN+rVV10", "program": "dft", "energy_above_hull_meV_per_atom": 0, "magnetic_order": "none"}, "notes_on_the_results": {"notes": ["Since the unshifted direct gap with the coupling is so narrow, none of the figures in these notes is given as a value.", "Every transition is moved up by 0.32 eV, which without the coupling would make the least direct gap 0.58 eV, as in HSE06. The coupling narrows r²SCAN's least direct gap by 0.21 eV, to 0.04 eV, which the shift makes 0.36 eV. It narrows r²SCAN's band gap by 0.21 eV, and the same change turns the 0.58 eV in HSE06 into 0.36 eV.", "Averaged over polarisations, absorption reaches 1 per μm (10⁴ cm⁻¹) at 0.36 eV, which is at the band gap of 0.36 eV, and 10 per μm at 0.36 eV. At 589 nm (2.10 eV) it is 41 per μm.", "Up to 7 eV, the mean ε₂ has peaks of 15 at 2.0 eV and 19 at 3.9 eV.", "With the ions held, the mean permittivity is 57.66 in the static limit, for a long-wave index of 7.59 and a birefringence of 0.878. At 589 nm the mean refractive index is 3.79 (3.88 across c and 3.60 along c), with a birefringence of 0.275. That photon's energy lies above the direct gap, so the index there is the real part of a complex one, and can change fast with the wavelength. The mean index doesn't rise from 656 nm to 486, where it is 4.36 and 3.61, so it has no Abbe number.", "Sunlight (AM1.5G) offers 67.4 mA/cm² above the band gap of 0.36 eV, of which a film 500 nm thick on a mirror, with no reflection at its front, absorbs 61.4. With only the radiative loss of a perfect absorber with that gap, the film's efficiency would be 7.0%.", "Without the coupling, by the same functional and shift, absorption would reach 1 per μm at 0.58 eV, which is at its band gap of 0.58 eV; at 589 nm the absorption would be 46 per μm and the index 3.96; the film's efficiency would be 15.5%.", "The shift exceeds the unshifted direct gap with the coupling, so the strength of the absorption near the edge is uncertain. With the coupling the unshifted direct gap is under 0.15 eV. In this sum one k-point at so narrow a gap stands for its whole cell of the mesh, or is missed, so the absorption near the edge and the permittivity can be out several times over.", "The remaining notes are on the crystal's structure and ground state.", "In r²SCAN+rVV10, a gap as narrow as this crystal's is often half the real one, or less."], "on_the_method": {"known_error": "Our tests don't cover a spectrum that fails its checks."}}, "run_times": {"this_property": ["r²SCAN single point, 2 runs (8 atoms): 13 s (36 k-points) and 24 s (147 k-points) on 4 vCPUs (Intel Xeon).", "r²SCAN single point with band energies, 4 runs (8 atoms, 5×5×5 k-mesh): from 11 s (bands at 14 k-points) to 26 s (bands at 61 k-points) on 4 vCPUs (AMD EPYC), summing to 60 s.", "HSE06 single point with band energies, 2 runs (8 atoms, 75 k-points, bands at 3 k-points): 48 to 52 s each on 16 vCPUs (AMD EPYC).", "r²SCAN+SOC single point with band energies (8 atoms, 75 k-points, with a search for the band edges): 1.7 min on 16 vCPUs (AMD EPYC).", "r²SCAN+SOC ground state and band symmetries (8 atoms, 4×4×4 k-mesh): 25 s on 16 vCPUs (AMD EPYC).", "r²SCAN+SOC single point with independent-particle optics (8 atoms, 245 k-points, 1,960-point k-mesh for the optics, 88 empty bands): 9.4 min on 16 vCPUs (AMD EPYC).", "r²SCAN single point with independent-particle optics (8 atoms, 245 k-points, 1,960-point k-mesh for the optics, 44 empty bands): 77 s on 16 vCPUs (AMD EPYC).", "r²SCAN single point with independent-particle optics (8 atoms, 147 k-points, 44 empty bands): 4.8 min on 4 vCPUs (AMD EPYC).", "Together these used 4.3 vCPU-hours."]}}